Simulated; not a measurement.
{"material": "amorphous Si₄O₅N₂", "defect": "N in place of O", "method": "These results are calculated by density functional theory, in the hybrid HSE06 unless a key names another functional. The film is modelled by 6 periodic cells, with no surface, which were chosen from 32 for a low energy, a wide gap and few dangling bonds. First learned NEP potentials quenched them from the melt at about 4 K/ps and a chosen density, with springs against gas molecules, and the learned PET-MAD-S 1.6 annealed those. r²SCAN then aged each by keeping whichever of over 100 local disturbances lowered it, and r²SCAN+rVV10 relaxed it to zero stress. Plain r²SCAN then relaxed its atoms once more. Each site is a random O atom of a cell. The film only relaxes about the defect, and isn't melted or annealed with it, so an impurity that was there during growth may be bonded otherwise. Our plane-wave PAW DFT code relaxed each charge at fixed volume and spin, first in r²SCAN (500 eV) from distorted starts and from the neighbouring charges' structures, and then in HSE06 (450 eV) from the best of those, at the k-point (¼, ¼, ¼), with Γ too for the band edges. Spin–orbit coupling and zero-point motion are left out. Charged cells have Kumagai and Oba's correction, and vertical levels that of Gake et al., both in our own code, with the film's dielectric constants from perturbation theory in r²SCAN, at Γ in one to three of its cells.", "known_error": "In our tests, mostly on vacancies, H and main-group guests in oxides and nitrides, a site's thermodynamic level in HSE06 moved by 0.05 eV in VASP at the same structures (root mean square), by 0.2 in a cell four times as large, and by 0.2 with 60% more starts, which moved a mean of six sites by 0.1. Most hardly moved, and a few by 1 eV or more. Those starts moved HSE06's vertical levels by 0.4 eV, and formation energies in both HSE06 and r²SCAN by 0.2, apart from two sites in Si₃N₄. Where we compared them, HSE06's gaps of such cells lay from about 1.5 eV under measured ones (SiO₂ and AlN) to about 1 over (Nb₂O₅), so whether a level near an edge is in a real film's gap isn't settled.", "check_against_measurements": "We found no measured level of an identified defect in an amorphous nitride. In HSE06, eleven vertical levels in amorphous oxides were 0.9 eV from measured absorption, photoemission and detrapping energies (root mean square), which misses our bar of 0.6, though an absorption also has the attraction that these leave out. The error in a change was 1.2 eV, against 2.1 for predicting none. HSE06's thermodynamic levels in two silicate glasses failed against redox potentials in melts: under 80% of pairs were in order, and changes were worse than predicting none. A melt compensates each charge and these cells don't, and the errors follow the defect's charge, by about 1 eV for each unit.", "warnings": ["Some of these results are doubtful; see the notes after them."], "definitions": "A level is the Fermi level at which two relaxed charges are equal in energy, whatever barrier lies between them. A vertical level keeps the atoms of its first charge, and has no attraction between electron and hole. Each method's edges are its own highest filled and lowest empty levels of the same cell with nothing added. They can be tail states, and they and the film's own traps can lie on the miscoordinated atoms that a fast quench leaves. U is the level at which a charge gains an electron less that at which it loses one. It is given only at sites where every carrier is on or beside the defect, so its mean needn't be the difference of the mean levels. A carrier counts as spread if under about half of it lies in a sphere of 15 atoms' volume. So small a cell can't hold a shallow, hydrogen-like state. A state with no unpaired electron is spin-restricted. Each method has its own state of each charge, which is the lowest that it found, except that one with a spread carrier has to be 0.7 eV lower to count, and one with a carrier trapped elsewhere 0.5 eV. Charges that weren't tried can be lower, as the film itself can trap further carriers. A bond is any contact within 0.45 Å of the covalent radii's sum that no third atom bridges at over 80°. Formation energies have the Fermi level at the method's own valence edge, and exchange atoms with N₂ molecules and O₂ molecules. They leave out what the glass itself gained, where undoing the defect shows a gain. An atom's spin or share is that in its Voronoi cell.", "charges_tried": ["+1", "0", "−1"], "site": "4 of 6", "place_angstrom": [7.85, 8.63, 2.26], "bonds_of_the_O_that_was_there_in_r2scan": "Si at 1.61, Si at 1.62 Å", "the_host_cells_atoms_by_number_of_bonds_in_r2scan": {"N": {"3": 20}, "O": {"2": 50}, "Si": {"4": 40}}, "structure_before_relaxing_made_from_the_r2scan_host": {"lattice_angstrom": [[11.634, 0.081, 0.13], [0.072, 10.887, 0.218], [0.131, 0.229, 11.407]], "positions_angstrom": {"N1": [5.5, 7.4, 11.11], "N2": [5.78, 10.94, 4.86], "N3": [0.69, 7.97, 0.64], "N4": [2.12, 9.98, 9.23], "N5": [9.8, 7.62, 12.07], "N6": [10.91, 5.09, 2.33], "N7": [3.94, 0.5, 9.6], "N8": [4.57, 8.75, 9.26], "N9": [9.28, 4.69, 0.34], "N10": [4.95, 4.87, 10.03], "N11": [6.13, 4.45, 7.3], "N12": [11.59, 7.49, 3.46], "N13": [0.51, 0.34, 4.69], "N14": [11.84, 6.14, 11.01], "N15": [1.89, 5.86, 1.93], "N16": [-0.2, 3.01, 0.3], "N17": [7.74, 4.02, 9.64], "N18": [2.92, 6.78, 10.64], "N19": [6.68, 0.52, 10.71], "N20": [10.61, 3.16, 5.19], "O21": [3.92, 6.02, 3.93], "O22": [7.98, 4.08, 4.97], "O23": [8.92, 4.46, 7.3], "O24": [6.73, 4.95, 0.52], "O25": [9.63, 2.28, 8.35], "O26": [8.79, 9.92, 0.2], "O27": [10.57, 6.12, 5.68], "O28": [1.85, 9.17, 4.85], "O29": [2.54, 2.8, 7.56], "O30": [9.46, 2.97, 2.76], "O31": [3.2, 11.35, 3.69], "O32": [6.92, 0.56, 2.13], "O33": [2.06, 4.56, 9.42], "O34": [8.93, 7.74, 4.4], "O35": [6.54, 7.03, 8.44], "O36": [5.43, 2.13, 3.46], "O37": [8.08, 1.61, 4.38], "O38": [3.67, 5.8, 7.96], "O39": [4.35, 5.2, 1.32], "O40": [0.36, 2.37, 2.86], "O41": [11.3, 8.68, 9.73], "O42": [5.16, 6.63, 6.15], "O43": [5.59, 2.44, 9.02], "O44": [0.9, 9.08, 7.18], "O45": [1.57, 0.88, 11.17], "O46": [10.46, 4.46, 9.43], "O47": [3.73, 4.32, 5.83], "O48": [0.88, 5.04, 4.41], "O49": [5.04, 1.81, 0.3], "O50": [1.63, 2.74, 5.1], "O51": [3.3, 9.46, 11.58], "O52": [4.09, 7.69, 2.33], "O53": [0.49, 4.34, 7.08], "O54": [3.92, 1.74, 5.64], "O55": [10.64, 1.11, 10.55], "O56": [4.25, 10.2, 7.05], "O57": [8.82, 10.91, 9.17], "O58": [4.41, 8.71, 4.84], "O59": [7.68, 6.39, 6.2], "O60": [1.29, 9.88, 2.48], "O61": [11.31, 11.01, 8.44], "O62": [7.36, 8.97, 9.81], "O63": [6.49, 8.84, 6.5], "O64": [10.79, 8.93, 5.56], "O65": [0.68, 2.49, 9.22], "O66": [7.64, 2.49, 0.63], "O67": [10.43, 9.51, 2.14], "O68": [8.31, 6.04, 2.57], "O69": [6.32, 7.25, 3.83], "Si70": [7.95, 4.17, 11.35], "Si71": [6.58, 1.28, 0.72], "Si72": [6.5, 7.27, 6.83], "Si73": [11.42, 4.7, 5.72], "Si74": [4.72, 7.48, 3.86], "Si75": [5.26, 1.36, 10.18], "Si76": [3.51, 6.12, 2.35], "Si77": [9.15, 8.89, 1.35], "Si78": [1.83, 10.48, 3.87], "Si79": [2.94, 2.93, 6.01], "Si80": [4.4, 1.12, 4.25], "Si81": [6.09, 8.05, 9.62], "Si82": [3.78, 10.1, 8.61], "Si83": [0.57, 9.61, 8.66], "Si84": [5.26, 9.67, 5.84], "Si85": [7.92, 10.36, 10.37], "Si86": [3.96, 8.17, 10.79], "Si87": [9.54, 5.86, 1.53], "Si88": [7.63, 4.78, 6.4], "Si89": [11.87, 8.76, 2.27], "Si90": [5.44, 5.73, 11.47], "Si91": [0.53, 9.64, 5.71], "Si92": [7.81, 7.39, 3.3], "Si93": [6.11, 3.98, 9.0], "Si94": [10.92, 4.71, 10.96], "Si95": [0.54, 5.82, 3.02], "Si96": [-0.7, 3.27, 1.98], "Si97": [10.08, 0.9, 9.03], "Si98": [10.47, 7.53, 4.8], "Si99": [3.39, 5.48, 9.53], "Si100": [2.67, 10.72, 10.69], "Si101": [0.36, 1.9, 10.71], "Si102": [11.21, 7.77, 11.09], "Si103": [0.3, 2.05, 4.48], "Si104": [6.72, 1.08, 3.67], "Si105": [1.36, 3.61, 8.29], "Si106": [9.04, 2.97, 4.35], "Si107": [9.17, 3.78, 8.72], "Si108": [1.47, 6.44, 0.34], "Si109": [4.63, 5.24, 6.79], "N110": [7.85, 8.63, 2.26]}}, "gap_in_hse06_ev": 5.61, "gap_in_r2scan_ev": 4.63, "levels": [{"charges": "+1/0", "above_valence_edge_in_hse06_ev": -0.33, "below_conduction_edge_in_hse06_ev": 5.93, "above_valence_edge_in_r2scan_ev": -0.38, "notes_on_hse06": ["Here it lies below the valence edge, so charge +1 is at best metastable."]}, {"charges": "0/−1", "above_valence_edge_in_hse06_ev": 2.19, "below_conduction_edge_in_hse06_ev": 3.42, "above_valence_edge_in_r2scan_ev": 1.52}], "vertical_levels": [{"from_charge": "+1", "to_charge": "0", "above_valence_edge_in_hse06_ev": 4.2, "below_conduction_edge_in_hse06_ev": 1.41}, {"from_charge": "0", "to_charge": "−1", "above_valence_edge_in_hse06_ev": 3.51, "below_conduction_edge_in_hse06_ev": 2.09}, {"from_charge": "−1", "to_charge": "0", "above_valence_edge_in_hse06_ev": 0.99, "below_conduction_edge_in_hse06_ev": 4.61}], "u_by_charge_in_hse06_ev": {"0": 2.51}, "states_in_hse06": [{"charge": "+1", "unpaired_electrons": 0, "carriers": "on or beside the defect", "formation_energy_in_hse06_ev": 5.8, "formation_energy_in_r2scan_ev": 5.76, "correction_included_in_hse06_ev": 0.34, "bonds_of_the_added_N": "O at 1.62, Si at 1.71, Si at 1.76 Å", "new_bonds_between_anions": ["O34–N110 at 1.62 Å"], "other_minima": [{"uncorrected_energy_over_this_in_hse06_ev": -0.35, "unpaired_electrons": 2, "carriers": "some trapped elsewhere in the film"}, {"uncorrected_energy_over_this_in_hse06_ev": 0.02, "unpaired_electrons": 2}], "unpaired_electrons_tried_in_either_method": [0, 2], "starts": {"HSE06": 3, "r²SCAN": 12}, "largest_force_ev_per_angstrom": 0.038, "relaxed_positions_of_atoms_that_moved_over_0.15_angstrom": {"N5": [9.85, 7.66, 12.22], "O25": [9.49, 2.19, 8.53], "O26": [8.44, 9.78, 0.64], "O34": [8.96, 7.79, 4.22], "O44": [0.73, 9.1, 7.2], "O55": [10.69, 1.11, 10.7], "O57": [8.97, 10.71, 9.52], "O60": [1.49, 9.84, 2.52], "O67": [10.67, 9.63, 2.07], "O69": [6.19, 7.05, 3.76], "Si77": [9.32, 8.9, 1.6], "Si85": [7.88, 10.27, 10.6], "Si89": [12.06, 8.77, 2.25], "Si92": [7.68, 7.13, 3.35], "Si97": [10.08, 0.87, 9.21], "N110": [8.33, 8.68, 3.04]}}, {"charge": "0", "unpaired_electrons": 1, "carriers": "on or beside the defect", "lowest_of_the_charges_tried_at_fermi_levels": "below 2.19 eV", "formation_energy_in_hse06_ev": 5.48, "formation_energy_in_r2scan_ev": 5.38, "bonds_of_the_added_N": "Si at 1.70, Si at 1.70 Å", "atoms_with_most_spin": [{"atom": "N110", "spin": 0.86}], "unpaired_electrons_tried_in_either_method": [1], "starts": {"HSE06": 2, "r²SCAN": 11}, "largest_force_ev_per_angstrom": 0.03, "relaxed_positions_of_atoms_that_moved_over_0.15_angstrom": {"N110": [7.86, 8.76, 2.4]}}, {"charge": "−1", "unpaired_electrons": 0, "lowest_of_the_charges_tried_at_fermi_levels": "above 2.19 eV", "formation_energy_in_hse06_ev": 7.66, "formation_energy_in_r2scan_ev": 6.91, "correction_included_in_hse06_ev": 0.36, "bonds_of_the_added_N": "Si at 1.61, Si at 1.62 Å", "unpaired_electrons_tried_in_either_method": [0], "starts": {"HSE06": 1, "r²SCAN": 7}, "largest_force_ev_per_angstrom": 0.024, "relaxed_positions_of_atoms_that_moved_over_0.15_angstrom": {"O26": [8.91, 9.86, 0.08], "N110": [7.71, 8.72, 2.23]}}], "notes_on_the_results": {"warnings": ["HSE06 often shares a hole between two O in silica, as at five of our six sites of Al there, where spin resonance finds it on one."]}}